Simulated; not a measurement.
{"material": "amorphous SiO₂/largely crystalline HfO₂ with an oxide layer of 75% Yb and 25% Ti", "family": "dipole layers between amorphous silica and largely crystalline hafnia", "design": {"dopant": "Ti", "codopant": "Yb", "share": 75}, "added_cations_1e14_per_cm2": {"Ti": 1.81, "Yb": 5.44}, "method": "Learned potentials made this structure. NEP89 quenched the two films, and PET-MAD relaxed them, and then, with every mass set to 25 u, melted the middle of the stack at 5000 K, held it at 3200 K for 4.5 ps, cooled it to 1400 K in 9 ps and then to 100 K, and relaxed it. r²SCAN in VASP at 420 eV (PAW, Γ point, dipole correction) then relaxed it for up to 12 steps, towards 0.12 eV/Å. Atoms tagged 0 stayed where the potentials put them, and those tagged 2 moved as one body. A threshold shift is the vacuum step of a blank, which is the same stack with a layer of HfO₂, less this stack's. The learned potential is poor for open 4f shells, so it melted Lu in place of Yb, and only the DFT relaxation tells the two apart. There Yb is trivalent, with its 4f electrons held in the core, so their levels are left out of the gap. Our DFT code has no PAW file of Eu, Gd or Yb with 4f in the core, so VASP calculated these cells. The undoped ones are our DFT code's.", "check_against_measurements": "This method missed its check: for six elements, differences between mean shifts were 0.32 V off, where 0.25 was allowed and predicting no change gives 0.44. That supports a large change's direction, and not its size. The other quantities are unchecked. Measured with Ti alone, in other stacks: about +0.25 V for 1 nm of its oxide (Maeng et al., Applied Physics Letters 96, 082905, 2010). No measured shift was compared for Yb.", "limits": "There is no silicon channel, gate metal or fixed charge, and the layer was put at the interface by hand. The potentials have no explicit long-range electrostatics. PET-MAD's energies favour large dipoles more than r²SCAN's do, so it probably exaggerates differences between layers. The slab's free faces can set its gap. The melt's height is fixed by an assumed volume for each oxide, which the added thickness mostly repeats.", "note": "This is one small glass. Its step scatters from glass to glass by 0.6 to 1.2 V, depending on the layer, so only the mean of many is a prediction. A state's shares are of its weight inside VASP's PAW spheres, and another division would give other shares.", "zero_of_the_shifts": "The blank only adds HfO₂ to HfO₂, which should shift nothing, yet its vacuum step lies 0.26 ± 0.05 V from that of the stack with no layer, for an unknown cause. So the zero of these shifts is unsure by about that much, and those from the blank were mostly more negative than the measured ones. This layer's mean shift is negative from the blank and positive from the stack with no layer, so the calculation doesn't show which way it moves a threshold.", "threshold_shift_of_all_cells_V": {"mean": -0.137, "standard_error": 0.068, "cells": 126, "mean_from_the_stack_with_no_layer": 0.123}, "r2SCAN": {"vacuum_step_hafnia_less_silica_eV": -2.287, "slab_gap_eV": 2.9, "highest_filled_state_shares": {"O": 0.97, "Si": 0.01, "Hf": 0.0, "Ti": 0.0, "Yb": 0.03}, "lowest_empty_state_shares": {"O": 0.12, "Si": 0.0, "Hf": 0.03, "Ti": 0.84, "Yb": 0.01}, "threshold_shift_V": 0.716, "largest_force_left_eV_per_angstrom": 0.673, "dopants": {"Ti": {"effective_coordination_number": 4.97, "oxygen_bond_angstrom": 1.928, "share_of_its_oxygens_on_Si": 0.45, "share_of_its_oxygens_on_Hf": 0.55}, "Yb": {"effective_coordination_number": 4.66, "oxygen_bond_angstrom": 2.181, "share_of_its_oxygens_on_Si": 0.56, "share_of_its_oxygens_on_Hf": 0.48}}, "Si_O_Si_bridges": 39, "oxygens_on_one_Si": 18, "O_O_bonds": 0}, "structure_from_the_learned_potentials": {"cell_angstrom": [10.5, 10.5, 29.0], "elements": "O Si Si O O Si Si O O Si O O O O O O Si Si O O O O O Si O O O O O Si O O Si Si Si O O O O O Si O Si O O Si O Si O O O O O O Si Si Si O Si O Si O O O O O Si Si Si O O O O O O O Hf O O Hf Hf O Hf O Hf O O Hf O O O Hf O O Hf O Hf O O Hf O O O O Hf O O O Hf Hf O O O Hf O Hf O Hf O O O Hf O Hf O Hf O O O Hf O O Hf O O Hf O Hf O O O Hf O O O O Ti O Yb O O O O O Yb O O Ti O Yb Yb Yb O Yb O", "tags": "011101101001001000001100111100000101100011010011010001100011010011011000122121121211212112122221111211222212211222212111211221121211122122112122111111111111111111111", "positions_angstrom": [[3.617, 1.126, 7.403], [9.622, 1.791, 11.918], [7.434, 3.687, 11.184], [7.31, 0.671, 9.658], [2.63, 7.328, 5.577], [6.588, 5.382, 13.772], [3.117, 1.617, 11.519], [6.095, 4.151, 5.814], [6.996, 9.093, 11.95], [1.507, 3.139, 6.199], [9.418, 0.23, 6.03], [0.985, 8.06, 12.509], [2.141, 4.634, 5.96], [0.182, 6.115, 6.022], [6.172, 3.156, 10.27], [10.441, 2.784, 5.867], [6.279, 2.517, 6.004], [1.749, 6.162, 6.353], [7.219, 9.412, 6.882], [8.988, 1.961, 7.953], [1.918, 0.696, 12.108], [7.117, 4.51, 12.513], [2.459, 2.173, 5.303], [8.832, 9.543, 6.983], [7.117, 5.127, 15.298], [1.759, 8.016, 10.047], [0.196, 5.913, 10.828], [6.942, 6.899, 13.351], [9.32, 8.074, 6.587], [2.61, 7.685, 8.672], [4.846, 8.746, 6.343], [6.202, 2.205, 7.603], [6.778, 5.261, 6.804], [8.734, 1.361, 14.687], [9.443, 6.507, 6.958], [9.799, 1.057, 10.477], [4.438, 0.707, 11.914], [1.699, 2.822, 7.794], [9.465, 6.393, 8.59], [7.808, 2.2, 5.552], [7.08, 7.521, 11.845], [4.192, 8.821, 10.701], [3.26, 8.761, 6.12], [8.514, 4.5, 10.288], [5.09, 1.649, 5.287], [9.194, 1.832, 6.329], [2.914, 1.63, 9.883], [1.287, 7.037, 11.252], [9.324, 9.931, 8.482], [8.422, 7.046, 11.033], [3.969, 6.852, 8.986], [2.619, 8.9, 7.598], [6.53, 4.688, 8.304], [9.251, 2.885, 15.015], [3.855, 8.743, 15.486], [3.077, 2.262, 8.43], [6.088, 8.315, 7.25], [6.265, 6.781, 6.759], [9.2, 5.965, 10.132], [10.491, 3.09, 12.102], [3.602, 1.123, 5.772], [3.229, 3.091, 12.089], [8.343, 5.433, 6.459], [1.749, 6.509, 7.96], [7.99, 2.262, 11.795], [9.498, 0.882, 13.294], [5.746, 3.326, 8.681], [8.818, 0.821, 9.17], [5.0, 7.681, 9.962], [5.972, 8.356, 8.882], [3.092, 10.142, 5.27], [4.138, 3.494, 8.53], [2.157, 7.569, 17.875], [0.207, 7.939, 21.707], [0.255, 9.691, 23.662], [6.882, 9.674, 20.011], [1.621, 9.689, 22.187], [3.328, 8.187, 13.973], [9.227, 0.967, 18.995], [6.87, 2.682, 22.205], [2.667, 8.057, 19.675], [5.459, 0.937, 21.717], [5.82, 0.944, 16.028], [9.174, 0.452, 15.992], [9.462, 4.433, 23.297], [10.335, 9.052, 17.539], [8.314, 9.686, 23.727], [0.399, 4.759, 19.352], [4.466, 2.316, 15.595], [7.981, 4.432, 21.918], [9.839, 3.468, 17.817], [6.87, 6.183, 22.205], [3.057, 9.687, 23.721], [8.316, 6.186, 23.727], [1.621, 2.688, 22.184], [4.411, 1.183, 17.894], [3.477, 5.896, 17.509], [3.81, 3.847, 18.704], [6.721, 2.86, 16.645], [6.873, 9.684, 22.201], [1.548, 9.702, 20.085], [1.254, 5.21, 14.4], [5.5, 2.682, 23.677], [5.454, 4.432, 21.719], [1.62, 6.189, 22.187], [2.736, 7.939, 21.903], [9.706, 6.243, 18.723], [7.984, 7.934, 21.913], [9.46, 7.935, 23.297], [0.122, 4.016, 15.886], [4.336, 9.303, 19.493], [5.456, 7.928, 21.718], [8.315, 2.682, 23.73], [9.462, 0.936, 23.296], [5.501, 6.181, 23.678], [0.302, 7.132, 17.183], [0.204, 4.438, 21.705], [3.082, 2.563, 17.174], [6.846, 0.608, 17.837], [6.641, 6.15, 20.14], [0.257, 2.688, 23.662], [8.024, 2.522, 18.132], [0.901, 7.763, 15.295], [4.203, 4.436, 23.299], [5.499, 9.685, 23.668], [5.63, 4.444, 19.463], [1.652, 6.203, 20.099], [2.738, 0.937, 21.901], [6.396, 2.477, 19.85], [4.203, 7.935, 23.299], [5.086, 4.821, 14.08], [4.079, 7.326, 16.252], [0.612, 0.983, 19.579], [2.734, 4.441, 21.903], [0.256, 6.186, 23.663], [5.459, 0.622, 19.466], [0.209, 0.942, 21.705], [4.204, 0.935, 23.297], [3.538, 4.418, 16.174], [7.575, 4.316, 18.768], [7.987, 0.935, 21.91], [5.915, 7.883, 19.512], [3.058, 2.688, 23.714], [3.058, 6.189, 23.718], [1.184, 2.833, 20.033], [1.413, 5.101, 17.562], [1.75, 7.029, 13.968], [2.394, 6.151, 12.034], [0.888, 0.14, 16.248], [1.45, 2.471, 15.894], [9.631, 5.84, 16.139], [5.864, 6.798, 10.996], [1.697, 1.1, 17.958], [7.126, 1.153, 14.489], [1.638, 4.21, 12.519], [5.574, 5.276, 17.458], [4.242, 6.659, 19.307], [5.37, 4.116, 15.775], [5.22, 9.626, 15.475], [7.783, 5.861, 17.283], [8.396, 9.669, 18.033], [2.962, 9.429, 12.198], [7.172, 7.877, 17.928], [6.502, 0.51, 11.522], [2.699, 9.774, 15.913]]}, "structure_after_r2SCAN": {"cell_angstrom": [10.5, 10.5, 29.0], "elements": "O Si Si O O Si Si O O Si O O O O O O Si Si O O O O O Si O O O O O Si O O Si Si Si O O O O O Si O Si O O Si O Si O O O O O O Si Si Si O Si O Si O O O O O Si Si Si O O O O O O O Hf O O Hf Hf O Hf O Hf O O Hf O O O Hf O O Hf O Hf O O Hf O O O O Hf O O O Hf Hf O O O Hf O Hf O Hf O O O Hf O Hf O Hf O O O Hf O O Hf O O Hf O Hf O O O Hf O O O O Ti O Yb O O O O O Yb O O Ti O Yb Yb Yb O Yb O", "tags": "011101101001001000001100111100000101100011010011010001100011010011011000122121121211212112122221111211222212211222212111211221121211122122112122111111111111111111111", "positions_angstrom": [[3.617, 1.126, 7.403], [9.77, 1.966, 11.929], [7.405, 3.738, 11.158], [7.395, 0.736, 9.774], [2.63, 7.328, 5.577], [6.455, 5.578, 13.584], [3.156, 1.796, 11.501], [6.095, 4.151, 5.814], [7.03, 9.243, 11.929], [1.507, 3.139, 6.199], [9.418, 0.23, 6.03], [0.694, 8.14, 12.275], [2.141, 4.634, 5.96], [0.182, 6.115, 6.022], [6.176, 3.115, 10.268], [10.441, 2.784, 5.867], [6.279, 2.517, 6.004], [1.749, 6.162, 6.353], [7.219, 9.412, 6.882], [8.988, 1.961, 7.953], [1.874, 1.032, 12.194], [6.933, 4.568, 12.432], [2.459, 2.173, 5.303], [8.832, 9.543, 6.983], [6.836, 5.266, 15.137], [1.745, 7.992, 10.049], [0.119, 5.88, 10.769], [7.072, 7.029, 13.273], [9.32, 8.074, 6.587], [2.61, 7.685, 8.672], [4.846, 8.746, 6.343], [6.202, 2.205, 7.603], [6.778, 5.261, 6.804], [8.385, 1.786, 14.477], [9.443, 6.507, 6.958], [9.891, 1.166, 10.501], [4.368, 0.761, 11.864], [1.699, 2.822, 7.794], [9.465, 6.393, 8.59], [7.808, 2.2, 5.552], [7.102, 7.68, 11.771], [4.118, 8.919, 10.563], [3.26, 8.761, 6.12], [8.439, 4.569, 10.261], [5.09, 1.649, 5.287], [9.194, 1.832, 6.329], [2.889, 1.596, 9.873], [1.182, 6.969, 11.205], [9.324, 9.931, 8.482], [8.388, 7.161, 10.92], [3.969, 6.852, 8.986], [2.619, 8.9, 7.598], [6.53, 4.688, 8.304], [8.783, 3.351, 14.686], [3.475, 9.1, 15.14], [3.077, 2.262, 8.43], [6.088, 8.315, 7.25], [6.265, 6.781, 6.759], [9.148, 6.007, 10.101], [10.671, 3.247, 12.189], [3.602, 1.123, 5.772], [3.395, 3.303, 11.92], [8.343, 5.433, 6.459], [1.749, 6.509, 7.96], [8.128, 2.425, 11.827], [9.528, 1.12, 13.425], [5.746, 3.326, 8.681], [8.869, 0.846, 9.2], [4.964, 7.742, 9.946], [5.972, 8.356, 8.882], [3.092, 10.142, 5.27], [4.138, 3.494, 8.53], [1.698, 7.815, 17.497], [-0.207, 8.194, 21.26], [-0.158, 9.945, 23.214], [6.467, 9.934, 19.613], [1.208, 9.943, 21.739], [2.966, 8.651, 13.615], [8.796, 1.286, 18.721], [6.457, 2.936, 21.758], [2.267, 8.339, 19.252], [5.045, 1.191, 21.269], [5.391, 1.213, 15.629], [8.662, 1.173, 16.012], [9.048, 4.687, 22.85], [9.855, 9.407, 17.126], [7.9, 9.941, 23.28], [0.014, 5.03, 18.959], [4.036, 2.552, 15.133], [7.568, 4.686, 21.471], [9.517, 3.751, 17.431], [6.456, 6.437, 21.758], [2.643, 9.941, 23.274], [7.902, 6.44, 23.28], [1.207, 2.942, 21.737], [3.98, 1.462, 17.46], [3.047, 6.134, 17.103], [3.428, 4.095, 18.23], [6.285, 3.027, 16.205], [6.46, 9.938, 21.753], [1.157, 9.998, 19.63], [0.926, 5.694, 14.409], [5.086, 2.936, 23.23], [5.041, 4.686, 21.271], [1.206, 6.443, 21.739], [2.323, 8.193, 21.455], [9.333, 6.532, 18.35], [7.571, 8.188, 21.466], [9.047, 8.189, 22.849], [-0.286, 4.416, 15.575], [3.931, 9.584, 19.081], [5.042, 8.182, 21.271], [7.901, 2.936, 23.283], [9.049, 1.19, 22.848], [5.087, 6.435, 23.23], [-0.139, 7.519, 16.782], [-0.209, 4.692, 21.258], [2.652, 2.819, 16.687], [6.404, 0.847, 17.445], [6.233, 6.376, 19.669], [-0.156, 2.942, 23.215], [7.776, 2.691, 17.536], [0.47, 8.374, 14.982], [3.79, 4.69, 22.852], [5.086, 9.939, 23.221], [5.252, 4.626, 19.02], [1.272, 6.459, 19.684], [2.325, 1.191, 21.453], [5.891, 2.724, 19.492], [3.79, 8.189, 22.852], [4.857, 5.235, 13.802], [3.491, 7.584, 15.789], [0.232, 1.265, 19.096], [2.321, 4.695, 21.456], [-0.157, 6.44, 23.216], [5.034, 0.901, 19.024], [-0.204, 1.196, 21.258], [3.791, 1.189, 22.85], [3.165, 4.68, 15.733], [7.184, 4.424, 18.286], [7.574, 1.189, 21.463], [5.478, 8.138, 19.121], [2.644, 2.942, 23.266], [2.644, 6.444, 23.271], [0.825, 3.078, 19.607], [1.04, 5.321, 17.204], [1.454, 7.404, 13.838], [2.234, 6.202, 12.162], [0.43, 0.314, 15.644], [1.128, 2.945, 15.258], [9.212, 6.212, 15.81], [5.813, 6.942, 11.053], [1.135, 1.458, 17.364], [6.846, 1.347, 14.089], [1.86, 4.171, 13.013], [5.17, 5.561, 17.087], [3.808, 6.979, 18.846], [5.034, 4.386, 15.45], [4.916, 9.838, 15.191], [7.423, 6.161, 17.053], [7.948, 9.958, 17.814], [2.57, 9.598, 11.717], [6.754, 8.173, 17.581], [6.485, 0.667, 11.627], [2.397, 10.191, 15.652]]}, "run_times": ["melt and quench of 2 cells with the learned potential PET-MAD, 64 runs (165 atoms): 2,220 to 6,643 s each on 4 vCPUs (AMD EPYC, Intel Xeon).", "r²SCAN relaxation in VASP, 127 runs (165 atoms): 1,233 to 15,288 s each on 16 vCPUs (AMD EPYC, Intel Xeon).", "HSE06 single point in VASP, 4 runs (165 atoms): 1,239 to 1,842 s each on 16 vCPUs (AMD EPYC, Intel Xeon)."]}